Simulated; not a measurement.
{"formula": "Ce3Cu4Ge4", "space_group": "Immm", "property": "magnetic ground state among collinear orders", "method": {"name": "r²SCAN", "program": "dft", "known_error": "On compounds of Ce, Yb and the actinides in our tests, it told rightly whether a magnet has a net moment or is an antiferromagnet in 29 of 41, and gave moments to 30 of 43 that have no magnetic order."}, "notes": ["The moments are spins alone, and a site's is that within a sphere whose radius is about 0.4 of its atom's shortest bond.", "A label such as Ce1 counts that element's sites, in the structure's order.", "r²SCAN leaves the 4f electron of trivalent Ce at the Fermi level, which can make an insulator a metal. A partly filled 4f shell has several states in r²SCAN, and a calculation can end in one that is up to 0.1 eV per atom above the lowest.", "r²SCAN can give a metal moments that are too large, or that the real one lacks, and can choose the wrong order.", "The moment on Ce is the spin alone, without the orbital moment, which opposes the spin and is usually larger."], "caution": "Some of these results are doubtful; see the notes after them.", "values": {"magnetic_order": "antiferromagnetic", "kind_of_order_is_decided_in_this_method": false, "net_moment_μB_per_formula_unit": 0.0, "site_moments_μB": {"Ce1": [0.82, -0.82], "Ce2": [0.83, -0.83]}, "list_of_orders": [{"order": "spins opposed in none of the Ce2–Ce2 pairs at 3.83 Å, none of the Ce1–Ce2 pairs at 3.85 Å, all of the Ce1–Ce1 pairs at 4.35 Å and half of the Ce2–Ce2 pairs at 5.16 Å", "energy_meV_per_magnetic_atom": -52}, {"order": "spins opposed in none of the Ce2–Ce2 pairs at 3.83 Å, half of the Ce1–Ce2 pairs at 3.85 Å, all of the Ce1–Ce1 pairs at 4.35 Å and half of the Ce2–Ce2 pairs at 5.16 Å", "energy_meV_per_magnetic_atom": -46}, {"order": "the ground state's order (spins opposed in none of the Ce2–Ce2 pairs at 3.83 Å, all of the Ce1–Ce2 pairs at 3.85 Å, all of the Ce1–Ce1 pairs at 4.35 Å and half of the Ce2–Ce2 pairs at 5.16 Å)", "energy_meV_per_magnetic_atom": -45}, {"order": "spins opposed in all of the Ce2–Ce2 pairs at 3.83 Å, half of the Ce1–Ce2 pairs at 3.85 Å, none of the Ce1–Ce1 pairs at 4.35 Å and half of the Ce2–Ce2 pairs at 5.16 Å", "energy_meV_per_magnetic_atom": -38}, {"order": "parallel spins", "energy_meV_per_magnetic_atom": 0}]}, "structure": {"cell": {"a": 4.357, "b": 6.686, "c": 14.253}, "sites": [["Ce", "2a", 0, 0, 0], ["Ce", "4j", 0.5, 0, 0.3651], ["Cu", "8l", 0, 0.3155, 0.3354], ["Ge", "4h", 0, 0.1869, 0.5], ["Ge", "4i", 0, 0, 0.2162]], "relaxed_in": "r²SCAN", "starting_structure": "a calculated one from the Materials Project"}, "ground_state": {"method": "r²SCAN", "program": "dft", "energy_above_hull_meV_per_atom": 24}, "notes_on_the_results": {"notes": ["By their coarse meshes of k-points, the list's energies can be several meV off.", "Another structure of this formula, one from OQMD in space group Immm too but with its atoms arranged differently, lies 22 meV per atom below the crystal.", "The magnetic order is undecided, since the states that were compared may fill their orbitals differently. The values are for the one that ends lowest. Spins are opposed in all of the Ce1–Ce2 pairs at 3.86 Å and in all of the Ce1–Ce1 pairs at 4.36 Å.", "This is the lowest state found from 13 collinear starts. The list's distances and energies, per Ce, are from rougher runs with fewer k-points, on the structure relaxed from parallel spins. With the two compared states relaxed and with the full k-points, this state lies 46 meV per Ce below parallel spins. The order that is lowest in the list has no final run to set against this one, so the pattern of the opposed spins is in doubt. The list leaves out further states, from −36 up.", "In our runs on such 4f spins, the parallel order and the best opposed one mostly lie within a few meV, so a difference this large probably comes from another filling of the 4f orbitals. So the order is in doubt."]}}